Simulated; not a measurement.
{"formula": "LaBeTiN3", "space_group": "P2_1/m", "property": "electric field gradients and quadrupole couplings", "method": {"name": "r²SCAN", "program": "dft", "known_error": "In our tests on 74 crystals, 83 quadrupole couplings of various elements lay typically 10% from the measured ones, and within 25% four times in five, though small ones can be far off."}, "notes": ["The gradients are for atoms at rest. Vzz is the tensor's principal value of largest size. A coupling is the size of eQVzz/h, for the isotope's tabulated quadrupole moment Q (Stone, IAEA, INDC(NDS)-0833, 2021). A site's number counts its element's sites in the structure's order."], "caution": "Some of these results are doubtful; see the notes after them.", "structure": {"cell": {"a": 6.796, "b": 3.158, "c": 6.878, "beta": 107.52}, "sites": [["La", "2e", 0.2101, 0.25, 0.2397], ["Be", "2e", 0.0859, 0.25, 0.6036], ["Ti", "2e", 0.6691, 0.25, 0.151], ["N", "2e", 0.1332, 0.25, 0.8603], ["N", "2e", 0.5448, 0.25, 0.8429], ["N", "2e", 0.8259, 0.25, 0.4655]], "relaxed_in": "r²SCAN", "starting_structure": "a calculated one from the Alexandria database"}, "values": {"sites": {"La": {"Vzz_1e21_V_per_m2": -19.9, "asymmetry": 0.17, "isotope": "139La", "quadrupole_coupling_size_MHz": 99.1, "highest_NQR_line_MHz": 21.2}, "Be": {"Vzz_1e21_V_per_m2": -0.168, "asymmetry": 0.73, "isotope": "9Be", "quadrupole_coupling_size_MHz": 0.215, "highest_NQR_line_MHz": 0.117}, "Ti": {"Vzz_1e21_V_per_m2": -2.98, "asymmetry": 0.51, "isotope": "49Ti", "quadrupole_coupling_size_MHz": 17.8, "highest_NQR_line_MHz": 3.71}, "N1": {"Vzz_1e21_V_per_m2": 0.86, "asymmetry": 0.97, "isotope": "14N", "quadrupole_coupling_size_MHz": 0.424, "highest_NQR_line_MHz": 0.421}, "N2": {"Vzz_1e21_V_per_m2": -0.68, "asymmetry": 0.06, "Vzz_axis": "at 19° to its shortest bond (to Ti)", "isotope": "14N", "quadrupole_coupling_size_MHz": 0.334, "highest_NQR_line_MHz": 0.256}, "N3": {"Vzz_1e21_V_per_m2": 0.85, "asymmetry": 0.84, "Vzz_axis": "along b", "isotope": "14N", "quadrupole_coupling_size_MHz": 0.419, "highest_NQR_line_MHz": 0.402}}}, "ground_state": {"method": "r²SCAN", "program": "dft", "energy_above_hull_meV_per_atom": 34, "magnetic_order": "none"}, "notes_on_the_results": {"notes": ["By Löwdin's projections, N1's p orbital along the axis of Vzz holds 1.38 electrons, and the two across it 1.41 each on average; N2's p orbital along the axis of Vzz holds 1.42 electrons, and the two across it 1.38 each on average; N3's p orbital along the axis of Vzz holds 1.39 electrons, and the two across it 1.44 each on average. These counts move charge from anions to cations, so they compare only between sites with like neighbours, and to about 0.03 electron. In our tests an imbalance of under 0.2 electron followed the gradient poorly.", "Where the asymmetry is near 1, Vzz's sign and axis say little.", "The remaining notes are on the crystal's structure and ground state.", "At its size, the gap in r²SCAN is typically 20 to 40% too narrow, by our tests, and can be under half the real one."]}, "run_times": {"this_property": ["r²SCAN single point with electric field gradients (12 atoms, 294 k-points): 22 s on 4 vCPUs (Intel Xeon).", "r²SCAN single point (12 atoms, 294 k-points): 32 s on 4 vCPUs (Intel Xeon).", "Together these used 3.6 vCPU-minutes."]}}